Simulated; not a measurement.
{"formula": "Cs4Cu2BiAs", "space_group": "Amm2", "property": "electric field gradients and quadrupole couplings", "method": {"name": "r²SCAN+rVV10", "program": "dft", "known_error": "In our tests on 74 crystals, 83 quadrupole couplings of various elements lay typically 10% from the measured ones, and within 25% four times in five, though small ones can be far off."}, "notes": ["The gradients are for atoms at rest. Vzz is the tensor's principal value of largest size. A coupling is the size of eQVzz/h, for the isotope's tabulated quadrupole moment Q (Stone, IAEA, INDC(NDS)-0833, 2021, and for Bi arXiv:2503.19488). A site's number counts its element's sites in the structure's order. The gradients are calculated with harder PAW data than usual, which can change the gradients at elements other than Bi by about a tenth.", "Spin–orbit coupling is left out, which can move the gradients at and beside Bi. In our tests it moved some heavy elements' by next to nothing, and Bi's in Bi₂Se₃ by over half.", "The remaining notes are on the crystal's structure and ground state.", "The gap in r²SCAN+rVV10 is typically 20 to 30% too narrow, by our tests."], "values": {"sites": {"Cs1": {"Vzz_1e21_V_per_m2": -4.15, "asymmetry": 0.52, "isotope": "133Cs", "quadrupole_coupling_size_MHz": 0.344, "highest_NQR_line_MHz": 0.072}, "Cs2": {"Vzz_1e21_V_per_m2": -6.0, "asymmetry": 0.46, "isotope": "133Cs", "quadrupole_coupling_size_MHz": 0.498, "highest_NQR_line_MHz": 0.104}, "Cu": {"Vzz_1e21_V_per_m2": -8.16, "asymmetry": 0.17, "isotope": "63Cu", "quadrupole_coupling_size_MHz": 43.4, "highest_NQR_line_MHz": 21.8}, "Bi": {"Vzz_1e21_V_per_m2": -9.98, "asymmetry": 0.48, "Vzz_axis": "along b", "isotope": "209Bi", "quadrupole_coupling_size_MHz": 102, "highest_NQR_line_MHz": 16.6}, "As": {"Vzz_1e21_V_per_m2": 3.86, "asymmetry": 0.56, "isotope": "75As", "quadrupole_coupling_size_MHz": 29.1, "highest_NQR_line_MHz": 15.3}}}, "structure": {"cell": {"a": 6.628, "b": 11.518, "c": 7.738}, "sites": [["Cs", "4d", 0, 0.1598, 0], ["Cs", "4e", 0.5, 0.1717, 0.3331], ["Cu", "4c", 0.2976, 0, 0.6929], ["Bi", "2a", 0, 0, 0.4736], ["As", "2b", 0.5, 0, 0.9336]], "relaxed_in": "r²SCAN+rVV10", "starting_structure": "a calculated one from the Open Quantum Materials Database"}, "ground_state": {"method": "r²SCAN+rVV10", "program": "dft", "energy_above_hull_meV_per_atom": 39, "magnetic_order": "none"}, "notes_on_the_results": {"notes": ["By Löwdin's projections, Bi's p orbital along the axis of Vzz holds 1.36 electrons, and the two across it 1.30 each on average. These counts move charge from anions to cations, so they compare only between sites with like neighbours, and to about 0.03 electron. In our tests an imbalance of under 0.2 electron followed the gradient poorly."]}, "run_times": {"this_property": ["r²SCAN+rVV10 single point with electric field gradients (8 atoms, 144 k-points, 800 eV cutoff): 3.0 min on 4 vCPUs (Intel Xeon).", "r²SCAN+rVV10 single point (8 atoms, 144 k-points): 67 s on 4 vCPUs (Intel Xeon).", "Together these used 16 vCPU-minutes."]}}